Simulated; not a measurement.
{"formula": "(H3O)2SiF6·2H2O", "space_group": "P2_1/c", "property": "refractive index and optical absorption", "method": {"name": "r²SCAN+rVV10 by independent particles, moved to HSE06's gap, without excitons, local fields, phonons or spin–orbit coupling", "program": "dft", "known_error": "In our tests on three crystals of molecules or rare-gas atoms the refractive index was 6 to 9% too high, partly because their relaxed cells are denser than the measured ones."}, "notes": ["The onsets rest on HSE06's gap, which is too narrow in such crystals, and leave out excitons, which lower a real edge and so take back much of that error, or reverse it. In our two tests, that gap lay 0.3 and 0.4 eV above the measured edge of absorption.", "The remaining notes are on the crystal's structure and ground state.", "In a crystal of molecules, the gap in r²SCAN+rVV10 was typically 35 to 45% narrower than by G₀W₀ in our tests."], "structure": {"cell": {"a": 5.916, "b": 9.765, "c": 6.307, "beta": 105.56}, "sites": [["H", "4e", 0.1715, 0.1142, 0.6519], ["H", "4e", 0.2147, 0.1234, 0.4131], ["H", "4e", 0.2587, 0.7344, 0.7595], ["H", "4e", 0.4054, 0.6367, 0.3581], ["H", "4e", 0.4269, 0.1929, 0.6352], ["Si", "2a", 0, 0, 0], ["O", "4e", 0.2939, 0.1117, 0.5717], ["O", "4e", 0.4078, 0.7193, 0.2713], ["F", "4e", 0.0388, 0.6031, 0.7262], ["F", "4e", 0.057, 0.1396, 0.1662], ["F", "4e", 0.2855, 0.5134, 0.5146]], "relaxed_in": "r²SCAN+rVV10", "starting_structure": "a calculated one from the Materials Project"}, "values": {"refractive_index_at_long_wavelengths": 1.39, "electronic_permittivity": 1.92, "refractive_index_at_589_nm": 1.39, "refractive_index_at_589_nm_by_polarisation": {"along b": 1.38, "at 4° from c": 1.39, "nearly perpendicular to the bc plane": 1.4}, "birefringence_at_long_wavelengths": 0.019, "birefringence_at_589_nm": 0.02, "abbe_number": 120, "onset_of_direct_absorption_at_1_per_μm_eV": 9.23, "onset_above_band_gap_eV": 0.45, "onset_of_direct_absorption_at_10_per_μm_eV": 10.18, "direct_absorption_at_589_nm_per_μm": 0, "efficiency_of_an_ideal_solar_cell_0.5_μm_thick_by_direct_absorption_percent": 0.0}, "ground_state": {"method": "r²SCAN+rVV10", "program": "dft", "energy_above_hull_meV_per_atom": 0, "magnetic_order": "none"}, "notes_on_the_results": {"notes": ["Every transition is moved up by 1.45 eV, which makes the least direct gap 8.79 eV, as in HSE06. That is also its band gap, to within 0.02 eV.", "The transition across r²SCAN+rVV10's least direct gap, at Γ, is forbidden or nearly so: its Kane energy 2|p|²/m is under 0.01 eV. The first transition at that point whose mean Kane energy is 1 eV or more lies 0.98 eV higher.", "Direct absorption that is under 1 per μm, but can still matter in a thick piece, begins at the least direct gap of 8.79 eV.", "Some polarisation reaches 1 per μm at 8.95 eV, and at 9.68 eV all of them do, a spread of 0.73 eV. The first polarisation lies at 30° from c and the last at 8° from a, 83° apart."]}, "run_times": {"this_property": ["HSE06 single point with band energies (42 atoms, 20 k-points, bands at 7 k-points): 21 s on 16 vCPUs (AMD EPYC).", "r²SCAN+rVV10 single point with independent-particle optics (42 atoms, 48 k-points, 24-point k-mesh for the optics, 183 bands, k·p interpolation between the k-points): 30 s on 16 vCPUs (AMD EPYC).", "r²SCAN+rVV10 single point with independent-particle optics (42 atoms, 48 k-points, 1 k-point for the optics, 73 empty bands): 24 s on 16 vCPUs (AMD EPYC).", "Together these used 20 vCPU-minutes."]}}